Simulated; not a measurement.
{"formula": "YFe2", "space_group": "Fd-3m", "property": "relaxed structure and ground state", "method": {"name": "revPBE", "program": "dft", "in_general": "The crystal is relaxed with density functional theory in a plane-wave PAW code, using revPBE, a GGA functional, with spin. DFT starts from a learned potential's guess (PET-MAD or PET-OMat) where that lies near the starting structure, and from the starting structure too where the guess goes far. A few collinear magnetic orders are tried wherever a moment survives, and the relaxation keeps the starting symmetry unless such an order lowers it. All this is at 0 K, for perfectly ordered crystals, without zero-point energy, spin–orbit coupling, a Hubbard U or long-range dispersion forces."}, "structure": {"origin_choice": 2, "cell": {"a": 7.352}, "sites": [["Y", "8a", 0.125, 0.125, 0.125], ["Fe", "16d", 0.5, 0.5, 0.5]], "relaxed_in": "revPBE", "starting_structure": "a calculated one from the Materials Project", "before_relaxation": {"space_group": "Fd-3m", "origin_choice": 2, "cell": {"a": 7.349}, "sites": [["Y", "8a", 0.125, 0.125, 0.125], ["Fe", "16d", 0.5, 0.5, 0.5]]}}, "values": {"volume_Å3_per_atom": 16.56, "density_g_per_cm3": 6.71, "formation_energy_eV_per_atom": -0.059, "band_gap_eV": 0.0, "magnetic_order": "ferromagnetic", "net_spin_moment_μB_per_formula_unit": 3.46, "largest_atomic_spin_moment_μB": 2.16}, "notes_on_the_results": {"notes": ["Relaxed YFe₂: space group Fd-3m, 6 atoms in the primitive cell, 16.56 Å³ per atom, 6.71 g/cm³", "Neighbours: Y has 12 Fe at 3.05 Å and 4 Y at 3.18 Å. Fe has 6 Fe at 2.60 Å and 6 Y at 3.05 Å [icosahedron].", "Formation energy: −0.059 eV per atom, from hcp Y (space group P6_3/mmc) and ferromagnetic bcc Fe (space group Im-3m).", "Magnetism: ferromagnetic, with a net moment of 3.46 μB per formula unit (μ₀M = 0.811 T). The moments within atomic spheres, whose radii are about 0.4 of each atom's shortest bond and so grow with it, are Y −0.38, Fe 2.16 μB. The opposed moments on Y are too small to count in the order's name, and over 0.5 μB they would make it ferrimagnetic.", "This is the lowest state found from 12 collinear starts. On the structure relaxed from parallel spins, rougher runs with fewer k-points give the states these energies in meV per Fe, by the share of Fe–Fe pairs that are opposed: parallel, 0; 1/4 at 2.60 Å and half at 4.50 Å, +91; 1/3 at 2.60 Å and 2/3 at 4.50 Å, +113; 2/3 at 2.60 Å and 2/3 at 4.50 Å (1.7 μB on Fe), +203. With each relaxed and with the full k-points, the best other state lies 79 meV per Fe higher. The list leaves out further states, from +215 up.", "Band gap (revPBE): none, so it is a metal. The density of states at the Fermi level, averaged over about 0.1 eV, is 1.27 per eV per atom. Its spin polarisation is 27%, in favour of the minority spin."]}, "run_times": {"this_calculation": ["revPBE single point, 5 runs (6 atoms, spin-polarised): from 3 s (5×5×5 k-mesh) to 7 s (7×7×7 k-mesh, light settings) on 4 vCPUs, summing to 26 s.", "revPBE relaxation (6 atoms, 432 k-points, spin-polarised, 6 steps): 7 s on 4 vCPUs (AMD EPYC).", "revPBE relaxation, 2 runs (12 atoms, spin-polarised): 11 s (196 k-points, 7 steps) and 38 s (245 k-points, 6 steps) on 16 vCPUs.", "revPBE single point, 14 runs: from 4 s (6 atoms, 7×7×7 k-mesh, light settings) to 47 s (12 atoms, 500 k-points, spin-polarised) on 4 vCPUs, summing to 4.0 min.", "revPBE single point with band energies (6 atoms, 1,024 k-points, bands at 96 k-points, spin-polarised): 17 s on 4 vCPUs (AMD EPYC).", "Together these used 32 vCPU-minutes."]}}